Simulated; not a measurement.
{"formula": "CsPuSiS4", "space_group": "P-1", "property": "refractive index and optical absorption", "method": {"name": "r²SCAN+rVV10 by independent particles, moved to HSE06's gap, without excitons, local fields, phonons or spin–orbit coupling", "program": "dft", "known_error": "We have no test on magnets, and in our tests on 54 other crystals with direct gaps over 1.2 eV, it missed the refractive index measured below the gap by 3% on average."}, "notes": ["Spin–orbit coupling, which is left out, splits a partly filled f shell, and may change the gap and this spectrum markedly.", "The onsets share the error of HSE06's gap. We have no test on such magnets, and in our tests on four magnetic dioxides of actinides HSE06 missed the measured gap by 0.3 eV on average.", "The remaining notes are on the crystal's structure and ground state.", "A partly filled 5f shell has several states in r²SCAN, and a calculation can end in one that is up to 0.1 eV per atom above the lowest, with another gap and another ranking of the magnetic orders. An order of the 5f electrons can distort a crystal far more here than it really does: in our tests it strained a cubic one by 3.5%.", "r²SCAN puts the filled 5f levels of plutonium too high and the empty ones too low, so the real gap may be much wider than r²SCAN's.", "With spin–orbit coupling a gap in r²SCAN+rVV10 is usually too narrow, so it needn't be nearer the real one than the gap without.", "r²SCAN+rVV10 can choose the wrong magnetic order, or give one to a crystal that really has none."], "caution": "Some of these results are doubtful; see the notes after them.", "structure": {"cell": {"a": 6.428, "b": 6.71, "c": 9.349, "alpha": 89.77, "beta": 70.76, "gamma": 84.72}, "sites": [["Cs", "2i", 0.2249, 0.2501, 0.0631], ["Pu", "2i", 0.2694, 0.2873, 0.5438], ["Si", "2i", 0.2912, 0.7468, 0.329], ["S", "2i", 0.0912, 0.7633, 0.1905], ["S", "2i", 0.0943, 0.7249, 0.5606], ["S", "2i", 0.4752, 0.5115, 0.7187], ["S", "2i", 0.4915, 0.9874, 0.3064]], "relaxed_in": "r²SCAN+rVV10", "starting_structure": "a calculated one from the Alexandria database"}, "values": {"refractive_index_at_long_wavelengths": 2.07, "electronic_permittivity": 4.29, "refractive_index_at_589_nm": 2.14, "refractive_index_at_589_nm_by_polarisation": {"at 29° from c": 2.07, "at 20° from b": 2.15, "at 14° from a": 2.19}, "birefringence_at_long_wavelengths": 0.089, "birefringence_at_589_nm": 0.115, "abbe_number": 18, "onset_of_direct_absorption_at_1_per_μm_eV": 2.93, "onset_above_band_gap_eV": 0.01, "onset_of_direct_absorption_at_10_per_μm_eV": 4.58, "direct_absorption_at_589_nm_per_μm": 0, "efficiency_of_an_ideal_solar_cell_0.5_μm_thick_by_direct_absorption_percent": 5.1}, "ground_state": {"method": "r²SCAN+rVV10", "program": "dft", "energy_above_hull_meV_per_atom": 0, "magnetic_order": "ferromagnetic", "kind_of_order_is_decided_in_this_method": false}, "notes_on_the_results": {"notes": ["Every transition is moved up by 2.08 eV, which makes the least direct gap 2.92 eV, as in HSE06. That is also its band gap.", "The transition across r²SCAN+rVV10's least direct gap, at Γ, is forbidden or nearly so: its Kane energy 2|p|²/m is under 0.01 eV. No transition at that point up to 3.0 eV higher has a mean Kane energy of 1 eV.", "Some polarisation reaches 1 per μm at 2.92 eV, and at 3.20 eV all of them do, a spread of 0.28 eV. The first polarisation lies at 42° from a and the last at 29° from c, 77° apart.", "Up to 10 eV, the mean ε₂, smoothed by 0.1 eV, has peaks of 0.73 at 3.1 eV, 1.4 at 5.0 eV and 7.7 at 9.6 eV.", "Sunlight (AM1.5G) offers 2.3 mA/cm² above the band gap of 2.92 eV, of which a film 500 nm thick on a mirror, with no reflection at its front, absorbs 2.1. With only the radiative loss of a perfect absorber with that gap, a film's efficiency would be 5.1%. That is as uncertain as the absorption near the edge.", "The shift exceeds the gap that it corrects, so the strength of the absorption near the edge is uncertain. Where that absorption is strong, the index is uncertain too, even at long wavelengths. In a magnet one shift for all transitions is crude, and those within an ion's own shell, which colour many such crystals, are missing. With Pu, spin–orbit coupling could lower the edge by anything from almost nothing to about 1.2 eV, and no value from this spectrum is corrected for that. If p, d or f levels of Pu form a band edge, spin–orbit coupling mixes them, which can brighten a weak or forbidden transition, though not one that parity forbids, and can shrink the spread between polarisations. r²SCAN+rVV10 misplaces the f levels of Pu, so the transitions from or to them are unreliable.", "The remaining notes are on the crystal's structure and ground state.", "The crystal's relaxation began in space group P2_1/m with 14 atoms in the primitive cell, and didn't keep that symmetry.", "The ground state's moments on plutonium are the spins alone, without the orbital moments that spin–orbit coupling brings. The real moments on plutonium, and their order, may be quite different, or they may vanish.", "The magnetic order is undecided, since an order that lay near or below parallel spins in rougher runs has no final run on this structure."]}, "run_times": {"this_property": ["HSE06 single point with band energies, 2 runs (14 atoms, 24 k-points, bands at 6 k-points, spin-polarised): 6.8 to 10 min each on 16 vCPUs (AMD EPYC).", "PBEsol+U single point, 2 runs (14 atoms, 12 k-points, spin-polarised): 22 to 51 s each on 4 vCPUs (Intel Xeon).", "PBEsol+U search for the lowest filling of the orbitals (14 atoms, 12 k-points, spin-polarised, light settings): 83 s on 4 vCPUs (Intel Xeon).", "r²SCAN+rVV10 single point with independent-particle optics, 2 runs (14 atoms, 120 k-points, spin-polarised): 2.8 min (1 k-point for the optics, 46 empty bands) and 21 min (92 empty bands, k·p interpolation between the k-points) on 16 vCPUs.", "Together these used 11 vCPU-hours."]}}